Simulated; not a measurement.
{"formula": "Cd3Te2S", "space_group": "P3m1", "property": "Seebeck coefficient against doping and temperature", "of": {"carriers": "electrons"}, "method": {"name": "Boltzmann equation at a constant relaxation time, on HSE06's bands with spin–orbit coupling, as our own script fitted them to its levels and r²SCAN's", "program": "The DFT code and BoltzTraP2 26.3.1", "known_error": "In our tests on 16 doped crystals with gaps under 1 eV in r²SCAN, it missed 66 measured coefficients by 20 μV/K in the median, and nine in ten by under 70. Our checks add no k-points between the lines that a note describes, so a value can occasionally be off by several times what they show, above all where many bands cross near an edge, as in a supercell."}, "notes": ["Each mass is that of one parabolic band with as many electrons and the same conductivity or Seebeck coefficient. Those are of the electrons alone, and count the undoped crystal's own among them.", "The values without an axis are for grains of all orientations side by side.", "While one sign of carrier conducts, the coefficient depends on how the relaxation time changes with energy, and not on its length. The second set of values has scattering in proportion to the density of states, which in doped crystals missed measurements by more, nearly always falling short, and sometimes had the wrong sign.", "The highest power factor is sought among the dopings of 10¹⁷ to 10²¹ per cm³ that give the coefficient the carriers' own sign, and leave the Fermi level within 0.5 eV of the gap.", "Doping only moves the Fermi level in the static crystal's bands, which is crude at 10²¹ per cm³. Phonon drag and polarons are left out, and whether the crystal can be so doped or so heated isn't calculated.", "The remaining notes are on the crystal's structure and ground state.", "The ground state's two gaps alone don't show whether spin–orbit coupling has inverted the bands.", "Without spin–orbit coupling, a narrow gap in r²SCAN+rVV10 of a compound of Sb, Te, Hg or Tl can be too wide as well as too narrow.", "With spin–orbit coupling a gap in r²SCAN+rVV10 is usually too narrow, unless the bands are inverted, so it needn't be nearer the real one than the gap without."], "caution": "Some of these results are doubtful; see the notes after them.", "values": {"net_doping_per_cm3": [1e+18, 1e+19, 1e+20, 1e+21], "seebeck_coefficient_microvolt_per_K": {"300 K": [-233, -84, -25, null], "600 K": [-326, -150, -50, null], "900 K": [-364, -201, -74, null]}, "seebeck_coefficient_with_scattering_by_density_of_states_microvolt_per_K": {"300 K": [-183, -45, -5, null], "600 K": [-266, -95, -11, null], "900 K": [-313, -136, -20, null]}, "seebeck_coefficient_by_axis_microvolt_per_K": {"a": {"300 K": [-232, -83, -26, null], "600 K": [-326, -150, -52, null], "900 K": [-355, -201, -78, null]}, "c": {"300 K": [-234, -84, -23, null], "600 K": [-327, -151, -46, null], "900 K": [-381, -200, -67, null]}}, "conductivity_over_relaxation_time_1e18_per_ohm_m_s": {"300 K": [0.2, 1.8, 12, null], "600 K": [0.18, 1.7, 11, null], "900 K": [0.17, 1.5, 11, null]}, "conductivity_over_relaxation_time_by_axis_1e18_per_ohm_m_s": {"a": {"300 K": [0.2, 1.7, 11, null], "600 K": [0.17, 1.6, 11, null], "900 K": [0.17, 1.5, 11, null]}, "c": {"300 K": [0.21, 1.9, 12, null], "600 K": [0.19, 1.8, 12, null], "900 K": [0.18, 1.6, 11, null]}}, "undoped_seebeck_coefficient_microvolt_per_K": {"600 K": -276, "900 K": -215}, "undoped_seebeck_coefficient_with_scattering_by_density_of_states_microvolt_per_K": {"600 K": -574, "900 K": -397}, "undoped_seebeck_coefficient_by_axis_microvolt_per_K": {"a": {"600 K": -132, "900 K": -111}, "c": {"600 K": -685, "900 K": -498}}, "undoped_conductivity_over_relaxation_time_1e18_per_ohm_m_s": {"600 K": 0.003, "900 K": 0.049}, "undoped_conductivity_over_relaxation_time_by_axis_1e18_per_ohm_m_s": {"a": {"600 K": 0.0033, "900 K": 0.054}, "c": {"600 K": 0.0023, "900 K": 0.04}}, "undoped_carriers_of_each_sign_per_cm3": {"600 K": 1.2e+16, "900 K": 2.3e+17}, "fermi_level_above_the_conduction_band_bottom_eV": {"300 K": [0.0, 0.12, 0.43, null], "600 K": [-0.06, 0.09, 0.42, null], "900 K": [-0.15, 0.05, 0.41, null]}, "conductivity_mass_in_electron_masses": {"300 K": [0.14, 0.16, 0.24, null], "600 K": [0.16, 0.17, 0.25, null], "900 K": [0.17, 0.18, 0.26, null]}, "seebeck_mass_in_electron_masses": {"300 K": [0.13, 0.14, 0.18, null], "600 K": [0.14, 0.14, 0.18, null], "900 K": [0.14, 0.15, 0.18, null]}, "highest_power_factor_over_relaxation_time_1e10_W_per_m_K2_s": {"300 K": 1.4, "600 K": 3.8, "900 K": 6.9}, "doping_at_that_power_factor_per_cm3": {"300 K": 4e+18, "600 K": 1e+19, "900 K": 3e+19}, "seebeck_coefficient_at_that_power_factor_microvolt_per_K": {"300 K": -134, "600 K": -131, "900 K": -131}, "gap_of_these_bands_eV": 0.7}, "structure": {"cell": {"a": 4.448, "c": 10.931}, "sites": [["Cd", "1a", 0, 0, 0], ["Cd", "1b", "1/3", "2/3", 0.356], ["Cd", "1c", "2/3", "1/3", 0.6456], ["Te", "1a", 0, 0, 0.7436], ["Te", "1b", "1/3", "2/3", 0.0978], ["S", "1c", "2/3", "1/3", 0.4141]], "relaxed_in": "r²SCAN+rVV10", "starting_structure": "a calculated one from the Alexandria database"}, "ground_state": {"method": "r²SCAN+rVV10", "program": "dft", "energy_above_hull_meV_per_atom": 45, "magnetic_order": "none"}, "notes_on_the_results": {"notes": ["The bands are r²SCAN's, corrected by a fit to HSE06's own levels at 37 k-points. Near the edges the fit misses a point that is left out of it by about 1 meV, on average.", "The bands have a gap of 0.70 eV, against a gap of 0.34 eV in r²SCAN with spin–orbit coupling.", "Within 0.3 eV of their bottom, the conduction bands have minima at Γ (one valley).", "The sums count the calculated bands' states within 1.2 eV of the band edges, with BoltzTraP2's limit on the Fermi function's argument (fd._FD_XMAX) set to 60. For the second set, our script finds the mean squared velocity at each energy in bins of 0.005 meV, on up to eight randomly shifted k-meshes.", "BoltzTraP2 interpolated the bands from 248 k-points that symmetry leaves distinct, and misses further points near the edges by about 1 meV. The crystal's lattice planes lie up to 10.9 Å apart, so each k-point near a band edge was put on a line of 12 across the zone, at right angles to those planes. As a check, the sums were repeated with lines of half as many, and with a Fourier series that is smoother from one line to the next, each time with other random shifts. That changes the given tables of Seebeck coefficients and conductivities by 1% or less, with a coefficient's size taken as at least 86 μV/K and at most 500.", "The undoped crystal's own electrons and holes change the coefficient by 10 μV/K or more up to 10¹⁸ per cm³ at 900 K, and the second set's often at heavier doping and lower temperature too. Those values hang on the gap, and on giving electrons and holes the same relaxation time.", "The undoped values hang on the gap, and the coefficient above all on the assumption that electrons and holes have the same relaxation time. At 600 K they hold only for a perfect crystal, since a real one's defects can outnumber so few carriers. At 300 K so few carriers cross the gap that they aren't given.", "A null Seebeck coefficient at one doping is where the Fermi level would lie over 0.5 eV beyond the gap, which wasn't calculated."]}, "run_times": {"this_property": ["r²SCAN single point, 2 runs (6 atoms): 7 s (243 k-points) and 10 s (75 k-points) on 4 vCPUs.", "r²SCAN single point with band energies, 2 runs (6 atoms, 144 k-points): 7 s (bands at 3 k-points) and 10 s (bands at 69 k-points) on 4 vCPUs.", "r²SCAN+SOC single point with band energies, 5 runs (6 atoms, 144 k-points): from 11 s (bands at 36 k-points) to 34 s (bands at 155 k-points) on 16 vCPUs, summing to 1.8 min.", "r²SCAN+SOC single point with band energies (6 atoms, 144 k-points, bands at 7 k-points): 19 s on 4 vCPUs (Intel Xeon 6975P-C).", "Gaussian-process model of a hybrid's correction to the bands, 3 runs: 1 to 2 s each on 4 vCPUs (AMD EPYC), summing to 5 s.", "HSE06+SOC single point with band energies, 2 runs (6 atoms, 36 k-points, light settings): 3.0 min (bands at 18 k-points) and 4.0 min (bands at 12 k-points) on 16 vCPUs.", "BoltzTraP2, band interpolation and Boltzmann transport, 3 runs (6 atoms, 12 bands): from 17 s to 22 s (both of those: 248 irreducible k-points) on 4 vCPUs (AMD EPYC), summing to 58 s.", "BoltzTraP2, band interpolation and search for valleys (6 atoms, 12 bands, 99 irreducible k-points): 12 s on 4 vCPUs (AMD EPYC).", "Together these used 2.5 vCPU-hours."]}}